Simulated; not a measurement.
{"formula": "K4LaNp3S8", "space_group": "R-3m", "property": "magnetic ground state among collinear orders", "method": {"name": "r²SCAN+rVV10", "program": "dft", "known_error": "On compounds of Ce, Yb and the actinides in our tests, it told rightly whether a magnet has a net moment or is an antiferromagnet in 29 of 41, and gave moments to 30 of 43 that have no magnetic order."}, "notes": ["The moments are spins alone, and a site's is that within a sphere whose radius is about 0.4 of its atom's shortest bond.", "A label such as S1 counts that element's sites, in the structure's order.", "The values with spin–orbit coupling rest on a further run, with no atom moved and the spins started along c. All the others leave it out. A small change in an actinide's spin doesn't show that the coupling matters little.", "A partly filled 5f shell has several states in r²SCAN, and a calculation can end in one that is up to 0.1 eV per atom above the lowest, with another gap and another ranking of the magnetic orders.", "The moments on neptunium are the spins alone, without the orbital moment, which opposes the spin and is usually as large or larger. The real moments on neptunium, and their order, may be quite different, or they may vanish.", "r²SCAN puts the filled 5f levels of neptunium too high and the empty ones too low, so the real gap may be much wider than r²SCAN's.", "The ground state's two gaps alone don't show whether spin–orbit coupling has inverted the bands.", "With spin–orbit coupling a gap in r²SCAN+rVV10 is usually too narrow, unless the bands are inverted, so it needn't be nearer the real one than the gap without."], "caution": "Some of these results are doubtful; see the notes after them.", "values": {"magnetic_order": "ferromagnetic", "kind_of_order_is_decided_in_this_method": false, "net_moment_μB_per_formula_unit": 12.0, "magnetisation_T": 0.32, "site_moments_μB": {"La": 0.03, "Np": 3.66, "S1": -0.05}, "with_spin_orbit": {"sizes_of_spin_moments_μB": {"Np": 3.52}, "net_spin_moment_μB_per_formula_unit": 11.63}, "without_it_on_the_same_k_points": {"sizes_of_spin_moments_μB": {"Np": 3.66}, "net_spin_moment_μB_per_formula_unit": 12.0}}, "structure": {"cell": {"a": 8.361, "c": 21.747}, "sites": [["K", "3a", 0, 0, 0], ["K", "9e", 0.5, 0, 0], ["La", "3b", 0, 0, 0.5], ["Np", "9d", 0.5, 0, 0.5], ["S", "6c", 0, 0, 0.2353], ["S", "18h", 0.164, 0.836, 0.0967]], "relaxed_in": "r²SCAN+rVV10", "starting_structure": "a calculated one from the Alexandria database"}, "ground_state": {"method": "r²SCAN+rVV10", "program": "dft", "energy_above_hull_meV_per_atom": 0}, "notes_on_the_results": {"notes": ["By their coarse meshes of k-points, the list's energies can be several meV off.", "The magnetic order is undecided, since the lowest states are too close to rank with confidence. One of them has opposed spins and no net moment, and the values are for another.", "This is the lowest state found from seven collinear starts. The list's distances and energies, per Np, are from rougher runs with fewer k-points, on the structure relaxed from parallel spins. With the full k-points, and relaxed only where that promised a gain, the best other state lies 0.1 meV per Np higher. The gap depends on the order: in r²SCAN+rVV10 and on the same k-points, another state, with opposed spins and no net moment, has a gap that is 0.15 eV wider. The list leaves out further states, from +11.4 up."]}}